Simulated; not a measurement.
{"formula": "LiHgInBr4", "space_group": "C2/m", "property": "relaxed structure and formation energy", "method": {"name": "r²SCAN+rVV10", "program": "our DFT code"}, "notes": ["A learned potential took the relaxation's first steps, and DFT finished it. No distortion of lower symmetry was looked for, except any that an order of spins or orbitals brings, so the crystal may be unstable against one.", "The values with spin–orbit coupling rest on a further run, with no atom moved. All the others leave it out. In our tests on six compounds, our DFT code and VASP differed by 0.01 eV per atom on average in the coupling's effect on the formation energy.", "The hull is built from a list of measured and predicted phases of these elements, in the same method. Most of those were relaxed by a learned potential and then loosely by DFT, which in a few left the potential's cell as it was.", "A label such as Br1 counts that element's sites, in the structure's order.", "The formation energy is relative to bcc Li, solid Hg, fcc In and solid Br₂.", "Our list of phases has no other structure of this formula, so none was compared.", "The gap of a halide in r²SCAN+rVV10 is typically 25 to 35% too narrow, by our tests."], "structure": {"cell": {"a": 12.661, "b": 7.752, "c": 10.066, "beta": 110.48}, "sites": [["Li", "4i", 0.2434, 0, 0.2182], ["Hg", "4i", 0.431, 0, 0.7094], ["In", "4i", 0.1519, 0, 0.7678], ["Br", "4i", 0.0354, 0, 0.1959], ["Br", "4i", 0.3107, 0, 0.007], ["Br", "8j", 0.1588, 0.2579, 0.618]], "relaxed_in": "r²SCAN+rVV10", "before_relaxation": {"source": "a calculated one from the Alexandria database", "space_group": "C2/m", "cell": {"a": 13.155, "b": 8.051, "c": 10.664, "beta": 109.43}, "sites": [["Li", "4i", 0.2414, 0, 0.2114], ["Hg", "4i", 0.4375, 0, 0.7104], ["In", "4i", 0.1511, 0, 0.7772], ["Br", "4i", 0.0323, 0, 0.1912], ["Br", "4i", 0.3011, 0, 0.0041], ["Br", "8j", 0.1683, 0.2527, 0.6401]]}}, "values": {"formation_energy_eV_per_atom": -0.947, "energy_above_hull_meV_per_atom": 125, "cohesive_energy_eV_per_atom": 2.51, "band_gap_eV": 2.14, "gap_is_direct": true, "least_direct_gap_eV": 2.14, "density_g_per_cm3": 4.61, "volume_Å3_per_atom": 33.05, "magnetic_order": "none", "formation_energy_with_spin_orbit_eV_per_atom": -0.932, "band_gap_with_spin_orbit_eV": 2.14, "least_direct_gap_with_spin_orbit_eV": 2.14, "dimensions_of_bonding": 3, "is_polar": false, "nearest_neighbours_Å": {"In–Br": 2.52, "Li–Br": 2.52, "Hg–Br": 3.51}, "neighbours": {"Li": "4 Br (2 at 2.52, 1 at 2.55 and 1 at 2.56 Å) [LiBr₄ tetrahedron, angles 96 to 124°]", "Hg": "10 Br at 3.51 to 3.98 Å, 1 In at 3.78 Å and 1 Li at 3.93 Å", "In": "4 Br (3 at 2.52 and 1 at 2.54 Å) [InBr₄ tetrahedron, angles 105 to 113°]", "Br1": "1 In at 2.52 Å, 1 Li at 2.56 Å and 2 Hg at 3.98 Å", "Br2": "1 In at 2.54 Å, 1 Li at 2.55 Å and 2 Hg at 3.51 and 3.81 Å", "Br3": "1 Li at 2.52 Å, 1 In at 2.52 Å and 3 Hg (1 at 3.61 and 2 at 3.81 Å)"}, "lowest_mixture_of_other_formulas": [{"formula": "InBr3", "space_group": "C2/m", "share_of_atoms": 0.571, "formation_energy_eV_per_atom": -1.007, "structure_is_from": "the Materials Project"}, {"formula": "LiBr", "space_group": "Fm-3m", "share_of_atoms": 0.286, "formation_energy_eV_per_atom": -1.736, "structure_is_from": "the Materials Project"}, {"formula": "Hg", "share_of_atoms": 0.143}], "energy_above_that_mixture_meV_per_atom": 125}, "notes_on_the_results": {"notes": ["Through its 4 Br, Li shares a face with 1 Hg, edges with 3 Hg, and corners with 1 Hg and 4 In. Through its 10 Br, Hg shares faces with 1 Li, 1 Hg and 1 In, edges with 3 Li, 3 Hg and 2 In, and corners with 1 Li, 6 Hg and 3 In. Through its 4 Br, In shares a face with 1 Hg, edges with 2 Hg, and corners with 4 Li and 3 Hg.", "The crystal's strongest bonds, judged by their lengths, formed layers before its relaxation, and now form a three-dimensional network. A bond that joins them, Hg–Br, has shortened from 4.05 to 3.61 Å.", "No moments survive from a start with parallel spins.", "The band gap is direct, at the zone-boundary point k = (1, 0, 0). The valence bands are as high at a point near k = (1, 0.21, 0), to within 0.01 eV. Here k is in the reciprocal axes of the conventional cell."], "on_the_method": {"known_error": "On compounds with a large volume per atom in our tests, it missed measured formation enthalpies by 0.06 eV per atom and volumes by 1.7% on average. Its competing phases and elements may have used any of our builds. Put on one zero, their energies agreed within 0.13 meV per atom in nine of ten, but about one magnetic run in fifty ended in another state."}}, "run_times": {"relaxation_and_ground_state": ["The learned potential PET-MAD, first guess at the structure, which DFT may not use (14 atoms): 9 s on 4 vCPUs (AMD EPYC).", "Our DFT code, r²SCAN+rVV10 single point, 2 runs (14 atoms, 18 k-points): 15 s and 31 s (spin-polarised) on 4 vCPUs (Intel Xeon).", "Our DFT code, r²SCAN+rVV10 relaxation, 2 runs (14 atoms): 18 s (96 k-points, 2 steps) and 27 s (18 k-points, 8 steps) on 16 vCPUs (Intel Xeon).", "Our DFT code, r²SCAN+rVV10 single point with band energies (14 atoms, 18 k-points, bands at 42 k-points): 16 s on 16 vCPUs (Intel Xeon).", "Our DFT code, r²SCAN+rVV10 single point with band energies (14 atoms, 18 k-points, bands at 14 k-points): 19 s on 4 vCPUs (Intel Xeon).", "Our DFT code, r²SCAN+rVV10+SOC single point with band energies (14 atoms, 18 k-points, bands at 11 k-points): 16 s on 16 vCPUs (Intel Xeon).", "Together these used 25 vCPU-minutes."]}}